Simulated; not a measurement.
{"formula": "Zr4Co2In5", "space_group": "P2/m", "property": "surface energy and work function", "of": {"face": "(1 0 0)", "terminations": ["In, with In at 0.31 Å and In at 0.62 Å beneath it as cut", "Zr, with Zr at 0.16 Å and In at 0.33 Å beneath it as cut"]}, "method": {"name": "r²SCAN on a slab", "program": "dft", "known_error": "In our r²SCAN tests on four faces of Fe and Ni, work functions were 0.25 to 1.0 eV too low, and Fe's mean surface energy matched measurement; other magnets' are untested."}, "notes": ["Those differ slightly, which adds to the error of any difference between the runs, and can by itself fail a check.", "The slab was started in the crystal's magnetic order, and no other was tried at the face.", "The surface stress is rough: in our test on one face of a metal, it went from 0.8 to 1.9 N/m with the mesh and the thickness.", "The moments are sizes, for each element's outermost atoms, however deep those lie. Each is within a sphere whose radius is about 0.4 of its atom's shortest bond, so a change in that bond at the face changes the value by that alone.", "The cut breaks 26.8 Zr–In (3.13 to 3.24 Å), 6.7 In–In (2.96 to 3.22 Å) and 3.4 Co–In (2.88 Å) bonds per nm², for the two new faces together.", "The slab's two sides differ, so its energy and stress are their means, and any pair of numbers is in the order of the terminations.", "The slab is bare and stoichiometric. A learned potential (PET-OMat) chose its cut and starting positions, from which r²SCAN relaxed it, with its middle held. A reconstruction may have been missed, and no other thickness was tried.", "The remaining notes are on the crystal's structure and ground state.", "r²SCAN can give a metal moments that are too large, or that the real one lacks, and can choose the wrong order."], "structure": {"cell": {"a": 7.512, "b": 3.269, "c": 9.125, "beta": 94.74}, "sites": [["Zr", "2m", 0.2963, 0, 0.5609], ["Zr", "2m", 0.3178, 0, 0.154], ["Co", "2n", 0.4258, 0.5, 0.3661], ["In", "1b", 0, 0.5, 0], ["In", "2n", 0.0417, 0.5, 0.3307], ["In", "2n", 0.3401, 0.5, 0.8568]], "relaxed_in": "r²SCAN", "starting_structure": "a calculated one from the Materials Project", "slab": {"atoms": 44, "thickness_A": 15.0, "surface_cell": {"a": 3.27, "b": 18.25, "gamma": 90.0}}}, "values": {"mean_surface_energy_J_per_m2": 1.29, "work_function_eV": [4.01, 3.65], "mean_tensile_surface_stress_averaged_over_directions_N_per_m": 1.2, "outer_atoms_move_out_from_slab_middle_A": [{"In": -0.08}, {"Zr": -0.13}], "moment_within_spheres_of_topmost_atoms_μB": [{"Co": 1.13}, {"Co": 0.68}], "their_moment_within_spheres_in_the_crystal_μB": [{"Co": 1.07}, {"Co": 1.07}]}, "ground_state": {"method": "r²SCAN", "program": "dft", "energy_above_hull_meV_per_atom": 0, "magnetic_order": "antiferromagnetic"}, "notes_on_the_results": {"notes": ["Another cut of this face gives 1.18 J/m²."]}, "run_times": {"this_property": ["The learned potential PET-OMat, first guess at the structure, which DFT may not use (22 atoms): 14 s on 4 vCPUs (Intel Xeon).", "The learned potential PET-OMat, screening and relaxations of candidate slabs, 3 runs (at most 96 atoms): from 84 s (1 face) to 3.5 min (12 faces) on 16 vCPUs (Intel Xeon), summing to 6.5 min.", "r²SCAN relaxation in a fixed cell, 4 runs (spin-polarised, cell with vacuum): from 95 s (22 atoms, 48 k-points, 5 steps) to 8.6 min (44 atoms, 36 k-points, 13 steps) on 16 vCPUs (AMD EPYC), summing to 20 min.", "r²SCAN single point, 7 runs (spin-polarised): from 69 s (22 atoms, 459 k-points) to 11 min (44 atoms, 68 k-points, cell with vacuum) on 16 vCPUs (AMD EPYC), summing to 25 min.", "r²SCAN single point, with its SCF unconverged (44 atoms, 51 k-points, spin-polarised, cell with vacuum): 61 min on 16 vCPUs (AMD EPYC).", "r²SCAN single point (44 atoms, 51 k-points, spin-polarised, cell with vacuum): 51 min on 32 vCPUs (Intel Xeon).", "r²SCAN relaxation in a fixed cell (44 atoms, 24 k-points, spin-polarised, cell with vacuum, 6 steps): 34 min on 16 vCPUs (AMD EPYC).", "Together these used 66 vCPU-hours.", "These runs were for 5 cuts of its faces together."]}}